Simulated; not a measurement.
{"formula": "Na2Ba5Br12", "space_group": "C2/m", "property": "electric field gradients and quadrupole couplings", "method": {"name": "r²SCAN+rVV10", "program": "dft", "known_error": "In our tests on 74 crystals, 83 quadrupole couplings of various elements lay typically 10% from the measured ones, and within 25% four times in five, though small ones can be far off."}, "notes": ["The gradients are for atoms at rest. Vzz is the tensor's principal value of largest size. A coupling is the size of eQVzz/h, for the isotope's tabulated quadrupole moment Q (Stone, IAEA, INDC(NDS)-0833, 2021). A site's number counts its element's sites in the structure's order.", "The remaining notes are on the crystal's structure and ground state.", "The gap of a halide in r²SCAN+rVV10 is typically 25 to 35% too narrow, by our tests."], "caution": "Some of these results are doubtful; see the notes after them.", "values": {"sites": {"Na": {"Vzz_1e21_V_per_m2": -0.26, "asymmetry": 0.62, "isotope": "23Na", "quadrupole_coupling_size_MHz": 0.648, "highest_NQR_line_MHz": 0.344}, "Ba1": {"Vzz_1e21_V_per_m2": -13.1, "asymmetry": 0.61, "isotope": "137Ba", "quadrupole_coupling_size_MHz": 74.9, "highest_NQR_line_MHz": 39.7}, "Ba2": {"Vzz_1e21_V_per_m2": -1.36, "asymmetry": 0.26, "isotope": "137Ba", "quadrupole_coupling_size_MHz": 7.76, "highest_NQR_line_MHz": 3.93}, "Ba3": {"Vzz_1e21_V_per_m2": -3.4, "asymmetry": 0.03, "isotope": "137Ba", "quadrupole_coupling_size_MHz": 19.4, "highest_NQR_line_MHz": 9.71}, "Br1": {"Vzz_1e21_V_per_m2": 3.87, "asymmetry": 0.45, "Vzz_axis": "at 43° to its shortest bond (to Na)", "isotope": "79Br", "quadrupole_coupling_size_MHz": 28.9, "highest_NQR_line_MHz": 14.9}, "Br2": {"Vzz_1e21_V_per_m2": 5.54, "asymmetry": 0.81, "Vzz_axis": "towards a neighbouring Ba", "isotope": "79Br", "quadrupole_coupling_size_MHz": 41.4, "highest_NQR_line_MHz": 22.8}, "Br3": {"Vzz_1e21_V_per_m2": -1.97, "asymmetry": 0.88, "Vzz_axis": "at 49° to its shortest bond (to Ba)", "isotope": "79Br", "quadrupole_coupling_size_MHz": 14.7, "highest_NQR_line_MHz": 8.22}, "Br4": {"Vzz_1e21_V_per_m2": -2.98, "asymmetry": 0.72, "Vzz_axis": "at 43° to its shortest bond (to Na)", "isotope": "79Br", "quadrupole_coupling_size_MHz": 22.3, "highest_NQR_line_MHz": 12.0}}}, "structure": {"cell": {"a": 17.752, "b": 8.082, "c": 10.293, "beta": 106.93}, "sites": [["Na", "4g", 0, 0.2392, 0], ["Ba", "2c", 0, 0, 0.5], ["Ba", "4i", 0.3091, 0, 0.655], ["Ba", "4i", 0.3175, 0, 0.1551], ["Br", "4i", 0.0143, 0, 0.8051], ["Br", "4i", 0.4966, 0, 0.7893], ["Br", "8j", 0.1538, 0.2512, 0.5716], ["Br", "8j", 0.1714, 0.2555, 0.0927]], "relaxed_in": "r²SCAN+rVV10", "starting_structure": "a calculated one from the Alexandria database"}, "ground_state": {"method": "r²SCAN+rVV10", "program": "dft", "energy_above_hull_meV_per_atom": 80, "magnetic_order": "none"}, "notes_on_the_results": {"notes": ["By Löwdin's projections, Br1's p orbital along the axis of Vzz holds 1.84 electrons, and the two across it 1.90 each on average; Br2's p orbital along the axis of Vzz holds 1.79 electrons, and the two across it 1.88 each on average; Br4's p orbital along the axis of Vzz holds 1.86 electrons, and the two across it 1.82 each on average. These counts move charge from anions to cations, so they compare only between sites with like neighbours, and to about 0.03 electron. In our tests an imbalance of under 0.2 electron followed the gradient poorly.", "Where the asymmetry is near 1, Vzz's sign and axis say little."]}, "run_times": {"this_property": ["r²SCAN+rVV10 single point with electric field gradients (19 atoms, 60 k-points): 21 s on 16 vCPUs (Intel Xeon).", "r²SCAN+rVV10 single point (19 atoms, 60 k-points): 29 s on 16 vCPUs (Intel Xeon).", "Together these used 13 vCPU-minutes."]}}